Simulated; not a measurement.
{"formula": "Mg3ZrZn4", "space_group": "P4/mmm", "property": "electric field gradients and quadrupole couplings", "method": {"name": "r²SCAN", "program": "dft", "known_error": "In our tests on 74 crystals, 83 quadrupole couplings of various elements lay typically 10% from the measured ones, and within 25% four times in five, though small ones can be far off."}, "notes": ["The gradients are for atoms at rest. Vzz is the tensor's principal value of largest size. A coupling is the size of eQVzz/h, for the isotope's tabulated quadrupole moment Q (Stone, IAEA, INDC(NDS)-0833, 2021). A site's number counts its element's sites in the structure's order."], "caution": "Some of these results are doubtful; see the notes after them.", "structure": {"cell": {"a": 4.488, "c": 6.898}, "sites": [["Mg", "1a", 0, 0, 0], ["Mg", "1b", 0, 0, 0.5], ["Mg", "1c", 0.5, 0.5, 0], ["Zr", "1d", 0.5, 0.5, 0.5], ["Zn", "4i", 0, 0.5, 0.2458]], "relaxed_in": "r²SCAN", "starting_structure": "a calculated one from the Alexandria database"}, "values": {"sites": {"Mg1": {"Vzz_1e21_V_per_m2": 0.98, "asymmetry": 0.0, "isotope": "25Mg", "quadrupole_coupling_size_MHz": 4.74, "highest_NQR_line_MHz": 1.42}, "Mg2": {"Vzz_1e21_V_per_m2": 1.28, "asymmetry": 0.0, "isotope": "25Mg", "quadrupole_coupling_size_MHz": 6.15, "highest_NQR_line_MHz": 1.84}, "Mg3": {"Vzz_1e21_V_per_m2": -0.64, "asymmetry": 0.0, "isotope": "25Mg", "quadrupole_coupling_size_MHz": 3.1, "highest_NQR_line_MHz": 0.93}, "Zr": {"Vzz_1e21_V_per_m2": -2.95, "asymmetry": 0.0, "isotope": "91Zr", "quadrupole_coupling_size_MHz": 12.5, "highest_NQR_line_MHz": 3.76}, "Zn": {"Vzz_1e21_V_per_m2": -2.07, "asymmetry": 0.92, "Vzz_axis": "at right angles to c", "isotope": "67Zn", "quadrupole_coupling_size_MHz": 6.1, "highest_NQR_line_MHz": 1.64}}}, "ground_state": {"method": "r²SCAN", "program": "dft", "energy_above_hull_meV_per_atom": 46, "magnetic_order": "none"}, "notes_on_the_results": {"notes": ["At Mg1, Mg2, Mg3 and Zr, a coarser mesh of k-points may change the gradient by up to a quarter, or by 0.04 × 10²¹ V/m² where it is small.", "Where the asymmetry is near 1, Vzz's sign and axis say little."]}, "run_times": {"this_property": ["r²SCAN single point with electric field gradients (8 atoms, 2,704 k-points): 11 s on 16 vCPUs (AMD EPYC).", "r²SCAN single point with electric field gradients (8 atoms, 1,372 k-points): 17 s on 4 vCPUs (AMD EPYC).", "Together these used 4.1 vCPU-minutes."]}}